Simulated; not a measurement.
{"series": "Metals at charge +2 in phosphosilicate glass with one P to eight Si", "what_changes": "the metal", "about": "These values are gathered from the members' own records, and the series may have further members that aren't given here. A pair of members is compared in the methods that have both. The methods disagree on it if two put it in opposite orders, each by more than any stated margin, and it's otherwise too close to tell if one is within that margin. Signs are counted likewise. A percentage is null where the mean size is within the margin. Agreement between methods doesn't show that they're right.", "quantities": [{"quantity": "the barrier to moving 10 Å from the lowest site, in eV", "methods_and_checks": ["Plane-wave PAW DFT, at Γ, as means over one to four periodic amorphous cells. The cells were quenched by a learned potential, or built by bond switching with an assumed chemistry and annealed by one, and then relaxed by DFT. r²SCAN found the structures. The other methods are single points at its lowest sites and its one or two highest tops, and may themselves prefer others. DD-PBE0 is PBE0 with 1/ε∞ of exact exchange. The guest is one added atom, and a charge is the whole cell's. The barriers missed their check, as singly charged ions' barriers in SiO₂ and As₂Se₃ were about a quarter too low, and most other films and charges are unchecked. Cells scatter by about 20%, and barriers over 2.8 eV are usually too high, as lower chains are missed."], "members": [{"member": "Mn", "note": "r²SCAN's cells give 1.43, 1.74 and 1.71. Some have doubts on their state or path.", "r²SCAN": 1.63, "r²SCAN+rVV10": 1.61, "PBEsol": 1.57, "HSE06": 1.66, "DD-PBE0": 1.76}, {"member": "Sr", "r²SCAN": 1.95, "r²SCAN+rVV10": 1.97, "PBEsol": 1.83, "HSE06": 1.92, "DD-PBE0": 1.99}, {"member": "Ba", "r²SCAN": 1.8, "r²SCAN+rVV10": 1.81, "PBEsol": 1.63, "DD-PBE0": 1.86}]}]}